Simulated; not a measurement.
{"material": "amorphous Si₀.₆Mg₀.₄O₁.₆ on Si", "family": "amorphous insulators on silicon, germanium and other cubic channels", "design": {"channel": "Si", "host": "Si", "guest": "Mg", "share": 0.4, "nitrogen": 0}, "what": "one periodic stack of amorphous Si₀.₆Mg₀.₄O₁.₆ and Si(001), with two interfaces", "formula": "Mg20O96Si118", "method": "A stack is periodic, with two abrupt interfaces on Si(001), and has no native oxide, interlayer, hydrogen or fixed charge. The insulator has just enough extra anions to take the electrons of the faces' cut bonds. The insulator was melted and quenched between the faces by the learned potential PET-MAD, with every mass set to 25 u, under restraints that keep the channel whole, its back bonds free of anions, the anions apart and the film unpolarised. Then r²SCAN relaxed it for up to about eight steps at one k-point, with the channel's inner planes held, and lined up the two sides by the potentials at their atoms. The insulator's edges are medians over 6 cells of the glass alone, which PET-MAD quenched and r²SCAN relaxed. They are from PBE0 with 1/ε∞ of exact exchange, in one snapshot of PET-MAD's zero-point and 300 K vibrations. The channel's edges are HSE06's at r²SCAN's lattice, with the valence edge raised as spin–orbit coupling raises r²SCAN's. The code is our DFT code, but for the channel's lattice and spin–orbit shift and the glass's ε∞, which are VASP's.", "check_against_measurements": {"summary": "This method failed its check, against internal photoemission from one group on 12 channels and photoemission from seven groups on silicon. Between channels, a change in the insulator's conduction edge over the channel's valence edge was 0.68 eV off (root mean square), where 0.5 was allowed and predicting no change gives 0.70. A change of insulator was 0.69 eV off for electrons, against 0.64, and 0.87 for holes, against 0.92. Without silica, both were about twice as far off as predicting no change. Against internal photoemission, the conduction edges of insulators other than silica lay 0.5 eV too low on silicon, on average, and 0.5 eV too high on germanium. Barriers for holes were 0.7 eV too high on average, and Al₂O₃'s and HfO₂'s on silicon 0.9 to 2.3 eV too high. Nine of the alloy channels weren't compared, SiGe among them. The channel's gap, which the barrier for electrons subtracts, is unchecked, as are the density, the permittivity and the bonds.", "properties": {}}, "caveats": ["The potential feels no long-range field, and it sets where the ions near the interface end up, and so the interface's dipole. Melting eight pairs again in r²SCAN moved their mean barriers by up to 0.7 eV, and the standard errors leave that out.", "A stack has a gap if r²SCAN gives it over 0.3 eV at its one k-point. The others are averaged in, and the mean is unsound if they are the majority.", "By our own rule, a cell is partly crystallised if its cations' strongest Bragg peak is over half a perfect crystal's. Glassy ones have 0.15 to 0.4 of it, and some lie between.", "The hybrid's gaps of these glasses can miss those of real films by about 2 eV either way. Silica's is 9.9 eV against a measured 8.9 (Afanas'ev and Stesmans, 2000)."], "against_photoemission": "This very pair wasn't compared. In the check's Si₀.₆Hf₀.₄O₂ on Si, the insulator's conduction edge over the channel's valence edge is 0.28 eV above one group's measured value, and the barrier for holes is 1.22 eV above one group's measured value. In the check's SiO₂ on Si, the insulator's conduction edge over the channel's valence edge is 0.11 eV below the median of 3 series of measurements (whose values span 0.2 eV), and the barrier for holes is 1.13 eV above the median of 5 series of measurements (whose values span 0.5 eV). This design may miss by another amount.", "this_stack": {"electron_barrier_ev": 2.514, "hole_barrier_ev": 4.373, "r2scan_gap_at_one_k_point_ev": 1.164}, "mean_of_all_stacks": {"electron_barrier_ev": 2.216, "hole_barrier_ev": 4.671, "percent_with_a_gap": 100.0}, "partly_crystallised": false, "strongest_bragg_peak_of_the_cations": 0.194, "mean_atom_of_the_channel_faces": {"bonds_to_insulator_anions": 2.0, "bonds_to_insulator_cations": 0.062, "bonds_along_the_face": 0.0, "share_with_under_four_bonds": 0.0}, "largest_force_left_ev_angstrom": 0.057, "quench_ps": 13.8, "structure_from_learned_potential": {"lattice_angstrom": [[10.88, 0.0, 0.0], [0.0, 10.88, 0.0], [0.0, 0.0, 32.145]], "sites_fractional": [["Si", 0.9753, 0.9701, 0.4205], ["Si", 0.2664, 0.2726, 0.4222], ["Si", 0.9826, 0.4789, 0.4267], ["Si", 0.2603, 0.7635, 0.4257], ["Si", 0.4668, 0.9771, 0.426], ["Si", 0.7742, 0.27, 0.4278], ["Si", 0.4798, 0.4695, 0.4241], ["Si", 0.7707, 0.767, 0.422], ["Si", 0.1235, 0.3786, 0.3814], ["Si", 0.3707, 0.1228, 0.3819], ["Si", 0.1223, 0.8666, 0.3803], ["Si", 0.3747, 0.6219, 0.3843], ["Si", 0.6281, 0.3688, 0.3828], ["Si", 0.8735, 0.126, 0.3827], ["Si", 0.6198, 0.8756, 0.3839], ["Si", 0.8769, 0.6209, 0.3821], ["Si", 0.0007, 0.2482, 0.3394], ["Si", 0.2463, 0.9983, 0.339], ["Si", 0.9987, 0.7439, 0.3381], ["Si", 0.2489, 0.5031, 0.3393], ["Si", 0.501, 0.2463, 0.3396], ["Si", 0.7459, 0.0017, 0.3401], ["Si", 0.4989, 0.7478, 0.3403], ["Si", 0.7474, 0.499, 0.3396], ["Si", 0.125, 0.125, 0.2961], ["Si", 0.375, 0.375, 0.2961], ["Si", 0.125, 0.625, 0.2961], ["Si", 0.375, 0.875, 0.2961], ["Si", 0.625, 0.125, 0.2961], ["Si", 0.875, 0.375, 0.2961], ["Si", 0.625, 0.625, 0.2961], ["Si", 0.875, 0.875, 0.2961], ["Si", 0.0, 0.0, 0.2538], ["Si", 0.25, 0.25, 0.2538], ["Si", 0.0, 0.5, 0.2538], ["Si", 0.25, 0.75, 0.2538], ["Si", 0.5, 0.0, 0.2538], ["Si", 0.75, 0.25, 0.2538], ["Si", 0.5, 0.5, 0.2538], ["Si", 0.75, 0.75, 0.2538], ["Si", 0.125, 0.375, 0.2115], ["Si", 0.375, 0.125, 0.2115], ["Si", 0.125, 0.875, 0.2115], ["Si", 0.375, 0.625, 0.2115], ["Si", 0.625, 0.375, 0.2115], ["Si", 0.875, 0.125, 0.2115], ["Si", 0.625, 0.875, 0.2115], ["Si", 0.875, 0.625, 0.2115], ["Si", 0.0, 0.25, 0.1692], ["Si", 0.25, 0.0, 0.1692], ["Si", 0.0, 0.75, 0.1692], ["Si", 0.25, 0.5, 0.1692], ["Si", 0.5, 0.25, 0.1692], ["Si", 0.75, 0.0, 0.1692], ["Si", 0.5, 0.75, 0.1692], ["Si", 0.75, 0.5, 0.1692], ["Si", 0.125, 0.125, 0.1269], ["Si", 0.375, 0.375, 0.1269], ["Si", 0.125, 0.625, 0.1269], ["Si", 0.375, 0.875, 0.1269], ["Si", 0.625, 0.125, 0.1269], ["Si", 0.875, 0.375, 0.1269], ["Si", 0.625, 0.625, 0.1269], ["Si", 0.875, 0.875, 0.1269], ["Si", 0.9981, 0.0006, 0.084], ["Si", 0.2469, 0.2531, 0.0827], ["Si", 0.0015, 0.499, 0.0836], ["Si", 0.2553, 0.746, 0.0853], ["Si", 0.4975, 0.0023, 0.0857], ["Si", 0.754, 0.2464, 0.0865], ["Si", 0.5002, 0.5016, 0.0837], ["Si", 0.7505, 0.7503, 0.0823], ["Si", 0.1224, 0.3754, 0.0374], ["Si", 0.3745, 0.1264, 0.0424], ["Si", 0.1298, 0.8736, 0.0456], ["Si", 0.3813, 0.6288, 0.0393], ["Si", 0.6364, 0.3766, 0.0462], ["Si", 0.8666, 0.12, 0.0409], ["Si", 0.6184, 0.8792, 0.0425], ["Si", 0.8812, 0.6248, 0.0401], ["Si", 0.9721, 0.2583, 0.9985], ["Si", 0.2697, 0.9759, 0.0027], ["Si", 0.027, 0.7399, 0.001], ["Si", 0.2298, 0.5325, 0.9984], ["Si", 0.5238, 0.2411, 0.0067], ["Si", 0.7106, 0.0238, 0.9978], ["Si", 0.4842, 0.7783, 0.9961], ["Si", 0.777, 0.4724, 0.0009], ["O", 0.7636, 0.3262, 0.6476], ["O", 0.4008, 0.1079, 0.8507], ["O", 0.5502, 0.7489, 0.9538], ["O", 0.7106, 0.5303, 0.9607], ["O", 0.131, 0.6382, 0.9843], ["Si", 0.024, 0.2127, 0.7332], ["O", 0.3909, 0.6211, 0.5755], ["O", 0.1377, 0.9256, 0.5968], ["O", 0.766, 0.7237, 0.6688], ["O", 0.1934, 0.2154, 0.4618], ["O", 0.6477, 0.0296, 0.5543], ["Mg", 0.3124, 0.1195, 0.6873], ["O", 0.9936, 0.4299, 0.6395], ["Mg", 0.1446, 0.3448, 0.6252], ["O", 0.9418, 0.2677, 0.6959], ["O", 0.4601, 0.7816, 0.7048], ["Si", 0.5262, 0.3492, 0.7771], ["O", 0.3567, 0.8744, 0.4424], ["O", 0.8397, 0.5019, 0.6955], ["Si", 0.2051, 0.8409, 0.8445], ["O", 0.5621, 0.0263, 0.7144], ["O", 0.4152, 0.8615, 0.553], ["O", 0.2921, 0.2492, 0.6428], ["Mg", 0.2954, 0.4605, 0.8035], ["Mg", 0.9303, 0.9809, 0.9413], ["O", 0.8555, 0.5301, 0.7803], ["Si", 0.4847, 0.7341, 0.5649], ["O", 0.5702, 0.6844, 0.5262], ["O", 0.0173, 0.1621, 0.9577], ["O", 0.154, 0.7232, 0.8174], ["O", 0.8926, 0.3607, 0.5572], ["O", 0.7732, 0.706, 0.9046], ["O", 0.0842, 0.2178, 0.5878], ["Si", 0.1539, 0.6855, 0.7684], ["O", 0.8595, 0.1247, 0.5782], ["Mg", 0.0212, 0.5772, 0.6011], ["Si", 0.1622, 0.1554, 0.9408], ["Mg", 0.2149, 0.0817, 0.5802], ["O", 0.2436, 0.2601, 0.9633], ["O", 0.4948, 0.0276, 0.4727], ["O", 0.9777, 0.8153, 0.9614], ["Mg", 0.933, 0.7979, 0.6941], ["Si", 0.1345, 0.6131, 0.5006], ["O", 0.3006, 0.6778, 0.7577], ["O", 0.2513, 0.7904, 0.6579], ["O", 0.8411, 0.588, 0.585], ["O", 0.8716, 0.8708, 0.4373], ["O", 0.0008, 0.435, 0.8363], ["Si", 0.3592, 0.8696, 0.681], ["Mg", 0.6523, 0.8446, 0.9162], ["O", 0.2147, 0.7966, 0.891], ["Si", 0.5253, 0.514, 0.8472], ["O", 0.4004, 0.9799, 0.6506], ["O", 0.5073, 0.2069, 0.7658], ["Mg", 0.6715, 0.9184, 0.6841], ["Si", 0.8411, 0.9989, 0.7631], ["O", 0.425, 0.4436, 0.7572], ["O", 0.7137, 0.6995, 0.4625], ["O", 0.3696, 0.8745, 0.9879], ["Si", 0.7656, 0.0074, 0.5847], ["O", 0.0532, 0.9277, 0.6756], ["O", 0.6206, 0.5163, 0.659], ["O", 0.3744, 0.3683, 0.4381], ["O", 0.0687, 0.7723, 0.7404], ["O", 0.2033, 0.7147, 0.4697], ["Mg", 0.1151, 0.9678, 0.7303], ["O", 0.05, 0.0161, 0.4613], ["Si", 0.7227, 0.5917, 0.6866], ["Si", 0.3468, 0.352, 0.9442], ["O", 0.1949, 0.1538, 0.8911], ["Si", 0.116, 0.1188, 0.4901], ["Si", 0.9863, 0.458, 0.7871], ["Mg", 0.2431, 0.622, 0.8974], ["Mg", 0.626, 0.1067, 0.5024], ["Mg", 0.3918, 0.854, 0.7633], ["O", 0.6014, 0.5257, 0.8897], ["O", 0.1588, 0.1654, 0.7208], ["O", 0.5138, 0.3728, 0.8275], ["Mg", 0.5092, 0.9775, 0.5973], ["O", 0.575, 0.772, 0.6023], ["O", 0.1173, 0.9545, 0.8299], ["O", 0.2953, 0.9477, 0.7213], ["O", 0.06, 0.3536, 0.9055], ["O", 0.2117, 0.0466, 0.5196], ["O", 0.7156, 0.2091, 0.4676], ["Mg", 0.0097, 0.827, 0.5667], ["O", 0.6152, 0.137, 0.9863], ["O", 0.3432, 0.8795, 0.8253], ["O", 0.8853, 0.9292, 0.805], ["O", 0.0617, 0.6787, 0.538], ["O", 0.1077, 0.5371, 0.7714], ["O", 0.3674, 0.3755, 0.574], ["O", 0.2901, 0.4926, 0.9501], ["Mg", 0.4458, 0.6097, 0.7278], ["Si", 0.7902, 0.4713, 0.5588], ["Si", 0.4595, 0.9723, 0.8409], ["O", 0.2424, 0.2975, 0.8288], ["O", 0.5148, 0.9777, 0.792], ["O", 0.6988, 0.9872, 0.6295], ["Si", 0.6423, 0.6039, 0.4926], ["O", 0.0571, 0.5982, 0.8956], ["O", 0.8793, 0.375, 0.4388], ["Si", 0.3985, 0.2632, 0.6065], ["O", 0.5241, 0.3001, 0.6321], ["O", 0.1853, 0.5034, 0.5993], ["O", 0.6187, 0.581, 0.8116], ["O", 0.5503, 0.9199, 0.8737], ["Si", 0.9719, 0.9883, 0.8423], ["O", 0.6578, 0.6094, 0.7335], ["O", 0.0044, 0.1876, 0.5137], ["O", 0.3821, 0.5585, 0.8503], ["O", 0.8126, 0.9063, 0.7251], ["O", 0.0452, 0.5351, 0.4688], ["O", 0.3994, 0.1331, 0.5824], ["O", 0.8422, 0.4784, 0.8952], ["O", 0.9555, 0.1317, 0.8453], ["O", 0.9441, 0.9162, 0.8854], ["O", 0.2034, 0.0239, 0.9595], ["Si", 0.8876, 0.3807, 0.6688], ["Si", 0.5819, 0.077, 0.7595], ["Si", 0.9895, 0.4689, 0.8877], ["O", 0.4693, 0.3346, 0.9709], ["Si", 0.731, 0.5658, 0.9121], ["O", 0.0224, 0.7399, 0.6288], ["Mg", 0.3565, 0.9461, 0.5051], ["O", 0.009, 0.3205, 0.7689], ["O", 0.9646, 0.0812, 0.7497], ["O", 0.7559, 0.9667, 0.9539], ["O", 0.8739, 0.3647, 0.9845], ["O", 0.6639, 0.4248, 0.5817], ["Mg", 0.7521, 0.7429, 0.604], ["Mg", 0.9567, 0.7463, 0.9046], ["Si", 0.2972, 0.5082, 0.5669], ["Si", 0.9584, 0.2239, 0.5605], ["Si", 0.1218, 0.8488, 0.6398], ["Mg", 0.067, 0.2598, 0.8523], ["O", 0.6661, 0.3883, 0.7644], ["O", 0.3749, 0.3147, 0.8969], ["O", 0.7257, 0.0903, 0.7726], ["O", 0.2412, 0.5226, 0.5195], ["Si", 0.6405, 0.3904, 0.6298], ["O", 0.5436, 0.5246, 0.466], ["O", 0.7441, 0.5132, 0.5129], ["Si", 0.7066, 0.5287, 0.7744], ["Si", 0.3116, 0.2184, 0.8643], ["O", 0.8415, 0.8798, 0.5746]]}, "structure_after_r2scan": {"lattice_angstrom": [[10.88, 0.0, 0.0], [0.0, 10.88, 0.0], [0.0, 0.0, 32.145]], "sites_fractional": [["Si", 0.9779, 0.9698, 0.4182], ["Si", 0.2689, 0.2739, 0.4215], ["Si", 0.9839, 0.4783, 0.4251], ["Si", 0.2605, 0.7642, 0.4239], ["Si", 0.4681, 0.9773, 0.4243], ["Si", 0.7759, 0.2698, 0.4265], ["Si", 0.481, 0.4714, 0.4231], ["Si", 0.7719, 0.7692, 0.4209], ["Si", 0.1252, 0.3784, 0.3807], ["Si", 0.3716, 0.1237, 0.3814], ["Si", 0.123, 0.8659, 0.3786], ["Si", 0.3754, 0.6222, 0.3836], ["Si", 0.6288, 0.3698, 0.3826], ["Si", 0.8749, 0.1263, 0.382], ["Si", 0.6211, 0.8762, 0.383], ["Si", 0.8772, 0.6213, 0.3819], ["Si", 0.0014, 0.2486, 0.3388], ["Si", 0.2473, 0.999, 0.3383], ["Si", 0.9981, 0.7433, 0.3373], ["Si", 0.2497, 0.5031, 0.3387], ["Si", 0.5018, 0.2475, 0.3392], ["Si", 0.7472, 0.0022, 0.3395], ["Si", 0.4995, 0.7482, 0.3397], ["Si", 0.7478, 0.4993, 0.3392], ["Si", 0.125, 0.125, 0.2961], ["Si", 0.375, 0.375, 0.2961], ["Si", 0.125, 0.625, 0.2961], ["Si", 0.375, 0.875, 0.2961], ["Si", 0.625, 0.125, 0.2961], ["Si", 0.875, 0.375, 0.2961], ["Si", 0.625, 0.625, 0.2961], ["Si", 0.875, 0.875, 0.2961], ["Si", 0.0, 0.0, 0.2538], ["Si", 0.25, 0.25, 0.2538], ["Si", 0.0, 0.5, 0.2538], ["Si", 0.25, 0.75, 0.2538], ["Si", 0.5, 0.0, 0.2538], ["Si", 0.75, 0.25, 0.2538], ["Si", 0.5, 0.5, 0.2538], ["Si", 0.75, 0.75, 0.2538], ["Si", 0.125, 0.375, 0.2115], ["Si", 0.375, 0.125, 0.2115], ["Si", 0.125, 0.875, 0.2115], ["Si", 0.375, 0.625, 0.2115], ["Si", 0.625, 0.375, 0.2115], ["Si", 0.875, 0.125, 0.2115], ["Si", 0.625, 0.875, 0.2115], ["Si", 0.875, 0.625, 0.2115], ["Si", 0.0, 0.25, 0.1692], ["Si", 0.25, 0.0, 0.1692], ["Si", 0.0, 0.75, 0.1692], ["Si", 0.25, 0.5, 0.1692], ["Si", 0.5, 0.25, 0.1692], ["Si", 0.75, 0.0, 0.1692], ["Si", 0.5, 0.75, 0.1692], ["Si", 0.75, 0.5, 0.1692], ["Si", 0.125, 0.125, 0.1269], ["Si", 0.375, 0.375, 0.1269], ["Si", 0.125, 0.625, 0.1269], ["Si", 0.375, 0.875, 0.1269], ["Si", 0.625, 0.125, 0.1269], ["Si", 0.875, 0.375, 0.1269], ["Si", 0.625, 0.625, 0.1269], ["Si", 0.875, 0.875, 0.1269], ["Si", 0.9973, 0.001, 0.084], ["Si", 0.2461, 0.2538, 0.0829], ["Si", 0.9995, 0.5002, 0.0832], ["Si", 0.2531, 0.7477, 0.0853], ["Si", 0.4971, 0.0029, 0.0857], ["Si", 0.7528, 0.2477, 0.086], ["Si", 0.5002, 0.5014, 0.0841], ["Si", 0.7508, 0.7502, 0.0821], ["Si", 0.12, 0.3757, 0.0374], ["Si", 0.3734, 0.1278, 0.0424], ["Si", 0.1277, 0.8752, 0.0448], ["Si", 0.3804, 0.6297, 0.0403], ["Si", 0.6349, 0.3783, 0.0453], ["Si", 0.8658, 0.1195, 0.0406], ["Si", 0.6181, 0.8791, 0.0428], ["Si", 0.8791, 0.6243, 0.0383], ["Si", 0.9697, 0.2602, 0.9985], ["Si", 0.2691, 0.9778, 0.0027], ["Si", 0.0254, 0.7422, 0.9998], ["Si", 0.229, 0.5332, 0.0003], ["Si", 0.5225, 0.2416, 0.0063], ["Si", 0.7081, 0.024, 0.9981], ["Si", 0.4811, 0.779, 0.9975], ["Si", 0.774, 0.4717, 0.9987], ["O", 0.7663, 0.323, 0.6433], ["O", 0.3953, 0.1134, 0.8497], ["O", 0.5447, 0.7463, 0.955], ["O", 0.7075, 0.5252, 0.9577], ["O", 0.1359, 0.6435, 0.9808], ["Si", 0.0251, 0.2139, 0.7305], ["O", 0.395, 0.6176, 0.5742], ["O", 0.1404, 0.9223, 0.5939], ["O", 0.7675, 0.7236, 0.6656], ["O", 0.1959, 0.2191, 0.4616], ["O", 0.6505, 0.0269, 0.5528], ["Mg", 0.3134, 0.1192, 0.6844], ["O", 0.9972, 0.4258, 0.6369], ["Mg", 0.1473, 0.3418, 0.6216], ["O", 0.939, 0.2662, 0.6937], ["O", 0.4605, 0.7796, 0.7024], ["Si", 0.5293, 0.3472, 0.7729], ["O", 0.3577, 0.8748, 0.4403], ["O", 0.8402, 0.5003, 0.691], ["Si", 0.2029, 0.8413, 0.8445], ["O", 0.5635, 0.0141, 0.7141], ["O", 0.4181, 0.8563, 0.5498], ["O", 0.2952, 0.2476, 0.6392], ["Mg", 0.2948, 0.4608, 0.8], ["Mg", 0.9254, 0.9856, 0.9419], ["O", 0.8602, 0.5294, 0.7744], ["Si", 0.4878, 0.7312, 0.5637], ["O", 0.581, 0.6784, 0.5277], ["O", 0.0167, 0.1665, 0.9574], ["O", 0.151, 0.7293, 0.8156], ["O", 0.8983, 0.3585, 0.5539], ["O", 0.7541, 0.7076, 0.903], ["O", 0.0871, 0.2145, 0.5846], ["Si", 0.1549, 0.6902, 0.7669], ["O", 0.8616, 0.1234, 0.5764], ["Mg", 0.0238, 0.5744, 0.5981], ["Si", 0.1618, 0.1588, 0.941], ["Mg", 0.2178, 0.0785, 0.5777], ["O", 0.242, 0.2646, 0.9629], ["O", 0.497, 0.0265, 0.4711], ["O", 0.9751, 0.8154, 0.9596], ["Mg", 0.9354, 0.7974, 0.6919], ["Si", 0.1369, 0.6127, 0.4984], ["O", 0.3004, 0.6854, 0.7552], ["O", 0.2525, 0.7901, 0.6559], ["O", 0.8419, 0.5834, 0.5826], ["O", 0.8733, 0.8729, 0.4361], ["O", 0.9989, 0.4421, 0.8336], ["Si", 0.3608, 0.869, 0.679], ["Mg", 0.6384, 0.847, 0.9169], ["O", 0.2112, 0.8006, 0.8914], ["Si", 0.5293, 0.5123, 0.8409], ["O", 0.4009, 0.9795, 0.6483], ["O", 0.5084, 0.2053, 0.7608], ["Mg", 0.6758, 0.9141, 0.6822], ["Si", 0.8437, 1.0, 0.7613], ["O", 0.4265, 0.4407, 0.7531], ["O", 0.7133, 0.7057, 0.462], ["O", 0.3669, 0.8749, 0.9878], ["Si", 0.7683, 0.0059, 0.5833], ["O", 0.0545, 0.9271, 0.6723], ["O", 0.6258, 0.5161, 0.6526], ["O", 0.3762, 0.3701, 0.4375], ["O", 0.0688, 0.7749, 0.7383], ["O", 0.2033, 0.7173, 0.4684], ["Mg", 0.1154, 0.9683, 0.7269], ["O", 0.0587, 0.0149, 0.4577], ["Si", 0.7237, 0.5901, 0.6821], ["Si", 0.3456, 0.3563, 0.9437], ["O", 0.1904, 0.1622, 0.8912], ["Si", 0.1196, 0.117, 0.4878], ["Si", 0.9902, 0.4605, 0.784], ["Mg", 0.1928, 0.6463, 0.9178], ["Mg", 0.6294, 0.1042, 0.5006], ["Mg", 0.3924, 0.8565, 0.7618], ["O", 0.5891, 0.5255, 0.8866], ["O", 0.1589, 0.166, 0.717], ["O", 0.5248, 0.3675, 0.8233], ["Mg", 0.5124, 0.9738, 0.5953], ["O", 0.5743, 0.7741, 0.6016], ["O", 0.1153, 0.9576, 0.8322], ["O", 0.2964, 0.9488, 0.7188], ["O", 0.0472, 0.3659, 0.9043], ["O", 0.2146, 0.0443, 0.5174], ["O", 0.7183, 0.2104, 0.467], ["Mg", 0.0112, 0.8243, 0.5642], ["O", 0.6129, 0.1368, 0.9861], ["O", 0.339, 0.8838, 0.8245], ["O", 0.8878, 0.9328, 0.8037], ["O", 0.0634, 0.6747, 0.5364], ["O", 0.1119, 0.5406, 0.7694], ["O", 0.3695, 0.3725, 0.5701], ["O", 0.2875, 0.4953, 0.952], ["Mg", 0.4441, 0.6101, 0.7265], ["Si", 0.7944, 0.4679, 0.555], ["Si", 0.4536, 0.9773, 0.8402], ["O", 0.2388, 0.3018, 0.8278], ["O", 0.5125, 0.9818, 0.7919], ["O", 0.7029, 0.9869, 0.6282], ["Si", 0.647, 0.6042, 0.491], ["O", 0.0292, 0.6102, 0.8955], ["O", 0.8816, 0.3745, 0.4376], ["Si", 0.4014, 0.2608, 0.6027], ["O", 0.5271, 0.2984, 0.6281], ["O", 0.1885, 0.5007, 0.5964], ["O", 0.6326, 0.5765, 0.8082], ["O", 0.5422, 0.9263, 0.8741], ["Si", 0.9701, 0.9948, 0.8417], ["O", 0.6589, 0.607, 0.7289], ["O", 0.0042, 0.1801, 0.5112], ["O", 0.3929, 0.5621, 0.8369], ["O", 0.8175, 0.9063, 0.7234], ["O", 0.0478, 0.5335, 0.4672], ["O", 0.4024, 0.13, 0.5791], ["O", 0.8258, 0.4806, 0.8884], ["O", 0.9559, 0.1387, 0.8425], ["O", 0.9328, 0.9268, 0.885], ["O", 0.2042, 0.0276, 0.9594], ["Si", 0.8886, 0.3778, 0.6654], ["Si", 0.5824, 0.0743, 0.7579], ["Si", 0.9742, 0.4767, 0.8844], ["O", 0.468, 0.3338, 0.97], ["Si", 0.7172, 0.5649, 0.909], ["O", 0.0253, 0.7369, 0.6263], ["Mg", 0.3588, 0.944, 0.5028], ["O", 0.0154, 0.3239, 0.7656], ["O", 0.9664, 0.0829, 0.7476], ["O", 0.7508, 0.9656, 0.954], ["O", 0.8709, 0.3636, 0.9827], ["O", 0.6674, 0.4172, 0.5764], ["Mg", 0.7519, 0.7396, 0.6006], ["Mg", 0.9273, 0.7558, 0.9027], ["Si", 0.3006, 0.5063, 0.5642], ["Si", 0.9607, 0.2204, 0.5578], ["Si", 0.1237, 0.8467, 0.6371], ["Mg", 0.0642, 0.268, 0.8525], ["O", 0.6684, 0.386, 0.7583], ["O", 0.3708, 0.3215, 0.896], ["O", 0.7265, 0.0893, 0.7705], ["O", 0.2458, 0.524, 0.5169], ["Si", 0.6441, 0.3877, 0.6249], ["O", 0.5449, 0.5282, 0.4649], ["O", 0.752, 0.512, 0.5088], ["Si", 0.7116, 0.5249, 0.7693], ["Si", 0.3076, 0.2245, 0.8635], ["O", 0.8432, 0.8778, 0.573]]}, "definitions": "The barrier for holes is the channel's valence edge less the insulator's, and that for electrons is the insulator's conduction edge less the channel's. By our own rule, the glass's valence edge passes over one filled level for every 20 anions, which in oxides usually puts it 0.2 to 0.7 eV under the highest, and with nitrogen can put it further. Its conduction edge passes over up to as many empty levels that are spread over fewer than ten atoms.", "run_times": ["r²SCAN and HSE06 on the channel's crystal in our DFT code (8 atoms): 26 s on 16 vCPUs (Intel Xeon).", "melt, quench and vibrations of the glass with PET-MAD, 6 runs (117 atoms): 1,470 to 2,475 s each on 4 vCPUs (AMD EPYC, Intel Xeon).", "r²SCAN relaxation of the glass in our DFT code, 6 runs (117 atoms): 83 to 596 s each on 16 vCPUs (AMD EPYC, Intel Xeon).", "levels of the glass in our DFT code, once with HSE06 and twice with dielectric-dependent PBE0, 6 runs (117 atoms): 192 to 571 s each on 16 vCPUs (AMD EPYC, Intel Xeon).", "melt and quench of the insulator on the channel with PET-MAD, 10 runs (234 atoms): 640 to 1,475 s each on 16 vCPUs (AMD EPYC, Intel Xeon).", "r²SCAN relaxation of the stack in our DFT code, 10 runs (234 atoms): 103 to 280 s each on 16 vCPUs (AMD EPYC, Intel Xeon)."]}